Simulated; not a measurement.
{"step": "CHCHCCHCHC* → CCHCHCCHC* + H*", "face": "Ni(111)", "about": "Part of a network of reactions for the thermal atomic layer deposition of Ni on itself. The slab was cut from the crystal at rev-vdW-DF2's lattice (a = 3.497 Å), and is 6.1 Å thick, with its lowest 50% of atoms held. It's a magnet in rev-vdW-DF2, with up to 0.7 μB on an atom, and the learned potentials that proposed its structures take no spin. In rev-vdW-DF2's tests of this slab with Cl, CO and an adatom, a finer k-mesh than the energies' moved an energy of adsorption by up to 0.01 eV (0.8%), a wider cell (where the site was the same) by 0.007 eV (0.4%), and more held layers by 0.01 eV (0.6%), where the percentages are of those energies' mean size. r²SCAN+rVV10 makes the clean slab a stronger magnet than rev-vdW-DF2 does (0.81 μB an atom against 0.65), and can stand apart on it: counted from CH₄ and H₂, it puts a C atom 0.48 eV higher, against at most 0.13 on the pure metals without spin.", "method": "Plane-wave PAW DFT in our DFT code. rev-vdW-DF2 made the structures and vibrations, from starts that learned potentials proposed, and r²SCAN+rVV10, optB88-vdW and RPBE are single points on those structures. optB88-vdW is close kin to rev-vdW-DF2, so their agreement shows little, and RPBE has no dispersion, so it binds large fragments too weakly. A star marks what is adsorbed. Each fragment is alone in its cell on a clean face, where a film that grows is crowded and rough. Energies are electronic, with no zero-point energy unless they say so. The slab is Ni64, with its lowest 32 atoms held, in a cell of 0.85 nm² by 22.5 Å, with a dipole correction. Its k-mesh is 2×2 shifted for structures and 3×3 shifted for energies, which are extrapolated from a Gaussian smearing of 0.2 eV. Each energy had a search for lower electronic states. rev-vdW-DF2's also tested for a magnet, and the other methods have spin only where it found one. Wavenumbers are with the slab held still, so by the reduced mass the stretch of a bond to one of its atoms is too low, by up to about half where that atom is much the lighter. Reactants and products are each at their lowest found, and apart, from runs that aren't among those timed here. Atoms count as bonded within 1.22 times the sum of their covalent radii plus 0.1 Å, and hollows of different stacking aren't told apart.", "search": "The learned potential PET-MAD began 18 scans and 40 guesses with the bonds half made, and refined the lowest, which it also tried at 24 other places. Another learned potential climbed from 32 copies of the lowest tops. DFT tried 4 of the lowest paths, and a lower one may exist. Moves between sites and conformers are taken to be faster than the step. One calculator jumped between all these structures, which is the likely cause of any warning on its trajectory's energy.", "known_errors": ["Against 15 barriers of small molecules on Ru, Rh, Ir and NiAl, derived from measurements (three are those of functionals that match molecular beams, one of them RPBE), the mean absolute error was 0.41 eV (46% of the mean size) in rev-vdW-DF2, 0.50 (55%) in r²SCAN+rVV10, 0.35 (39%) in optB88-vdW and 0.16 (18%) in RPBE. On average rev-vdW-DF2 put the 7 from the gas 0.56 eV (77%) too low, the 5 splittings on the surface 0.29 eV (31%) too low and the 3 recombinations 0.28 eV (22%) too high. In rev-vdW-DF2, 29 differences between them of over 0.2 eV (0.87 on average) were 58% off, and 86% had the right sign. So rev-vdW-DF2 missed our pass mark (0.2 eV and 25%, with differences under 50% off and 85% right in sign). RPBE met it. Trends between faces are barely tested. No measured case had a halogen, a precursor or a large ligand, or was on Mo or a silicide.", "A random 162 steps were searched again on PET-MAD alone, about three times as hard and from another seed. In rev-vdW-DF2 its top was over 0.1 eV lower (about 14% of a typical barrier) in 24, and that much higher in 11. Only 10 of the lower ones were converged saddles that lead to the products, and those were at most 0.5 eV lower.", "As a test of the program alone, VASP made r²SCAN+rVV10 single points on the same structures for 1099 steps of smaller fragments without spin. Its barriers differed from our DFT code's by a mean 0.004 eV (0.6% of their mean size), and by at most 0.03."], "outcome": "The top is a saddle that was converged on DFT's forces, with a negative curvature along its mode. DFT relaxations from its two sides gave the structures before and after it. Those could stop at 0.05 eV/Å, so either may be a shelf and no true minimum.", "top_above_the_reactants_eV": {"rev-vdW-DF2": 0.64, "r²SCAN+rVV10": 0.7, "optB88-vdW": 0.63, "RPBE": 0.54, "range": "0.16 eV, 25% of their mean size (0.07 eV without RPBE)"}, "reaction_energy_eV": {"rev-vdW-DF2": 0.02, "r²SCAN+rVV10": 0.11, "optB88-vdW": -0.01, "RPBE": -0.08, "range": "0.19 eV, of values near zero (0.12 eV without RPBE)", "signs": "differ, but only by RPBE's"}, "rates": {"about": "By transition-state theory, at kT/h over the highest in free energy of the top and the two sides, with no tunnelling, diffusion or count of equivalent paths. Where two fragments meet, a constant is per site, and is to be multiplied by both coverages. The adsorbate's atoms vibrate harmonically on a rigid slab, with imaginary modes and those under 50 cm⁻¹ raised to that, which understates the entropy of what is loosely bound.", "°C": [200, 300, 400], "forward": {"rev-vdW-DF2_zero_point_change_to_the_top_eV": -0.13, "rev-vdW-DF2_prefactor_over_the_top_at_300_°C_per_s": "2.2e+13", "log10_rate_constant_per_s": {"rev-vdW-DF2": [7.8, 8.9, 9.6], "r²SCAN+rVV10": [7.2, 8.4, 9.2], "optB88-vdW": [7.9, 9.0, 9.7], "RPBE": [8.8, 9.7, 10.3], "range": [1.6, 1.3, 1.1], "range_without_RPBE": [0.7, 0.6, 0.5]}}, "backward": {"rev-vdW-DF2_zero_point_change_to_the_top_eV": -0.04, "rev-vdW-DF2_prefactor_over_the_top_at_300_°C_per_s": "1.6e+13", "log10_rate_constant_per_s": {"rev-vdW-DF2": [6.9, 8.0, 8.9], "r²SCAN+rVV10": [7.3, 8.4, 9.2], "optB88-vdW": [6.7, 7.9, 8.8], "RPBE": [6.8, 8.0, 8.8], "range": [0.6, 0.5, 0.4], "range_without_RPBE": [0.6, 0.5, 0.4]}}}, "in_rev-vdW-DF2": {"apart": {"CHCHCCHCHC*": "C to 3 Ni (×2); C to 1 Ni (×3); C to 2 Ni", "CCHCHCCHC*": "C to 3 Ni (×2); C to 1 Ni; C to 2 Ni", "H*": "H to 3 Ni"}, "along_the_path": {"before": {"eV_against_the_top_on_the_structures_mesh": -0.56, "parting_C9–H10_Å": 1.12, "bonded": "C to 3 Ni (×2); C to 2 Ni; C to 1 Ni"}, "top": {"eV_against_the_top_on_the_structures_mesh": 0.0, "parting_C9–H10_Å": 1.75, "bonded": "C to 3 Ni (×2); C to 2 Ni; C to 1 Ni; H to 1 Ni"}, "after": {"eV_against_the_top_on_the_structures_mesh": -0.62, "parting_C9–H10_Å": 2.89, "bonded": "C to 3 Ni (×2); C to 2 Ni; C to 1 Ni; H to 3 Ni"}}, "at_the_top": {"bonds_to_the_slab_Å": {"C1–Ni(s)": [1.83, 1.85, 1.86], "C6–Ni(s)": [1.94, 2.25], "C7–Ni(s)": [2.17], "C9–Ni(s)": [1.8, 1.83, 1.95], "H10–Ni(s)": [1.49]}, "own_bonds_Å": {"C1–C2": 1.41, "C2–C4": 1.38, "C4–C6": 1.43, "C6–C7": 1.43, "C7–C9": 1.41}, "bader_charge_e": -1.03, "bader_charges_e": {"C1": -0.44, "C2": -0.01, "C4": -0.0, "C6": -0.23, "C7": -0.04, "C9": -0.41}, "work_function_eV": {"clean": 5.33, "with_it": 4.44}, "d_band_centre_of_the_bonded_atoms_when_clean_eV": -1.46, "moment_of_the_cell_μB": {"clean": 41.45, "with_it": 38.21}, "largest_move_of_a_slab_atom_Å": 0.19, "wavenumbers_cm-1": "742i 110 170 215 265 295 329 368 414 424 458 489 530 619 712 728 830 882 1019 1137 1149 1160 1243 1333 1392 1420 1874 2990 3023 3049", "structure_Å": "C1 0.00 0.00 1.21; C2 0.42 -0.19 2.55; H3 -0.32 -0.17 3.36; C4 1.76 -0.34 2.83; H5 2.08 -0.40 3.88; C6 2.79 -0.39 1.83; C7 4.08 0.12 2.16; H8 4.24 0.73 3.07; C9 5.07 -0.04 1.18; H10 6.52 0.87 1.57; Ni(s) -0.02 -1.42 0.03; Ni(s) -1.23 0.78 0.11; Ni(s) 1.21 0.79 0.03; Ni(s) 2.50 -1.38 0.19; Ni(s) 3.65 0.81 0.14; Ni(s) 6.26 0.79 0.10; Ni(s) 4.99 -1.43 -0.01"}}, "run_times": ["a search for a fragment's poses with the learned potential PET-MAD (74 atoms): 799 s on 16 vCPUs (AMD EPYC).", "a search for a step's saddles with the learned potential PET-MAD (74 atoms): 502 s on 16 vCPUs (Intel Xeon).", "rev-vdW-DF2 search for a saddle and its ends in our DFT code, with the learned potential PET-MAD choosing the steps, 2 runs (74 atoms): 544 to 901 s each on 16 vCPUs (AMD EPYC).", "rev-vdW-DF2 relaxation of a slab in our DFT code (64 atoms): 78 s on 16 vCPUs (AMD EPYC).", "rev-vdW-DF2 single point on a slab in our DFT code, with a search for lower electronic states, 3 runs (64 to 74 atoms): 145 to 227 s each on 16 vCPUs (AMD EPYC, Intel Xeon).", "r²SCAN+rVV10 single point on a slab in our DFT code, with a search for lower electronic states, 2 runs (64 to 74 atoms): 550 to 780 s each on 16 vCPUs (AMD EPYC, Intel Xeon).", "optB88-vdW single point on a slab in our DFT code, with a search for lower electronic states, 2 runs (64 to 74 atoms): 158 to 240 s each on 16 vCPUs (AMD EPYC, Intel Xeon).", "RPBE single point on a slab in our DFT code, with a search for lower electronic states, 2 runs (64 to 74 atoms): 257 to 316 s each on 16 vCPUs (Intel Xeon).", "searches for saddles and their ends with a learned potential, and not DFT (74 atoms): 13 s on one shared H100.", "rev-vdW-DF2 force constants of an adsorbate by finite differences in our DFT code, 2 runs (74 atoms): 566 to 1,214 s each on 16 vCPUs (AMD EPYC, Intel Xeon)."]}